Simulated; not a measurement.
{"formula": "YBiOSe2", "space_group": "P4/nmm", "property": "one free layer's structure and bands, and the energy to peel it off the crystal", "method": {"name": "r²SCAN+rVV10, with HSE06 for the gap that is marked so", "program": "dft", "known_error": "In our tests its exfoliation energies lay within the wide scatter of measurements for three crystals and 35% under the one measurement for a fourth, the gaps of 11 monolayers were on average a fifth narrower than tunnelling spectra give on a substrate (which itself narrows them), and the ionisation energies of three dichalcogenides were within 0.15 eV of the usual values on a substrate, so that with the narrow gaps their affinities came out 0.4 to 0.6 eV too large, while wide-gap BN's ionisation energy was 1.5 eV too small. Those tests were all without HSE06."}, "notes": ["The layer's other figures leave out spin–orbit coupling.", "The layer was relaxed with about 14 Å of vacuum between its images, keeping its symmetry, and wasn't tested for distortions or unstable vibrations. Its cell is converged to about 0.3% by its stress, with any steps made between relaxations in fixed cells.", "The space group and the ground state are the bulk crystal's, as are the sizes of the errors in the later notes, though their warnings about the method hold for the layer too.", "The remaining notes are on the crystal's structure and ground state.", "The ground state's two gaps alone don't show whether spin–orbit coupling has inverted the bands.", "Without spin–orbit coupling, the gap in r²SCAN+rVV10 of a compound of Pb, Bi or Po can be far wider than the real one, as it is in PbTe and Bi₂Te₃.", "With spin–orbit coupling a gap in r²SCAN+rVV10 is usually too narrow, unless the bands are inverted, so it needn't be nearer the real one than the gap without."], "caution": "Some of these results are doubtful; see the notes after them.", "structure": {"free_layer": {"layer_group_in_its_standard_setting": "p4/nmm", "cell": {"a": 3.973, "b": 3.973, "gamma": 90.0}, "columns": ["element", "x", "y", "height_Å"], "atoms": [["Y", 0.5, 0.5, -1.083], ["Y", 0.0, 0.0, 1.083], ["Bi", 0.0, 0.0, -5.273], ["Bi", 0.5, 0.5, 5.273], ["O", 0.0, 0.5, 0.0], ["O", 0.5, 0.0, 0.0], ["Se", 0.5, 0.5, -5.948], ["Se", 0.0, 0.0, -2.635], ["Se", 0.5, 0.5, 2.635], ["Se", 0.0, 0.0, 5.948]], "relaxed_in": "r²SCAN+rVV10"}, "bulk_crystal": {"origin_choice": 2, "cell": {"a": 3.99, "c": 14.658}, "sites": [["Y", "2c", 0.25, 0.25, 0.0733], ["Bi", "2c", 0.25, 0.25, 0.6404], ["O", "2a", 0.75, 0.25, 0], ["Se", "2c", 0.25, 0.25, 0.4014], ["Se", "2c", 0.25, 0.25, 0.8208]], "relaxed_in": "r²SCAN+rVV10", "starting_structure": "a calculated one from the Alexandria database"}}, "values": {"exfoliation_energy_meV_per_Å2": 32.5, "exfoliation_energy_meV_per_atom": 52, "layer_band_gap_eV": 1.16, "layer_gap_is_direct": true, "layer_valence_top_at": "X", "layer_conduction_bottom_at": "X", "layer_band_gap_hse06_eV": 1.29, "layer_band_gap_with_spin_orbit_eV": 0.41, "layer_ionisation_energy_eV": 5.21, "layer_electron_affinity_eV": 4.05, "layer_magnetic_order": "none", "layer_thickness_between_outermost_nuclei_Å": 11.9, "layer_strain_when_freed_percent": -0.4, "layer_spacing_in_the_crystal_Å": 14.66, "shortest_contact_between_layers_Å": 3.5}, "ground_state": {"method": "r²SCAN+rVV10", "program": "dft", "energy_above_hull_meV_per_atom": 56, "magnetic_order": "none"}, "notes_on_the_results": {"notes": ["Where the edges lie is less sure than the gap, since other valleys may come close.", "In HSE06, by the DFT code, at the same positions and without spin–orbit coupling, the layer's gap is 1.29 eV, direct or nearly so. The crystal's gap in HSE06 is 1.01 eV.", "In the DFT code's r²SCAN+rVV10, the layer's gap is 0.41 eV with spin–orbit coupling and 1.15 eV without. The gaps alone don't show whether it has inverted the bands.", "The shortest contact between the crystal's layers is Bi–Se, which may be partly a chemical bond, unlike those in the van der Waals crystals of our tests."]}, "run_times": {"this_property": ["r²SCAN+rVV10 single point, 8 runs (10 atoms): from 8 s (36 k-points, cell with vacuum) to 28 s (192 k-points) on 4 vCPUs (AMD EPYC), summing to 2.1 min.", "r²SCAN+rVV10 single point (10 atoms, 192 k-points): 9 s on 16 vCPUs (AMD EPYC).", "r²SCAN+rVV10 relaxation in a fixed cell, 3 runs (10 atoms, 64 k-points, cell with vacuum): from 10 s (7 steps) to 11 s (4 steps) on 16 vCPUs (AMD EPYC), summing to 31 s.", "r²SCAN+rVV10 single point with band energies, 2 runs (10 atoms, bands at 35 k-points, cell with vacuum): 8 s (36 k-points) and 8 s (32 k-points) on 16 vCPUs (AMD EPYC).", "r²SCAN+rVV10 single point with band energies, 10 runs (10 atoms, cell with vacuum): from 11 s (36 k-points, bands at 8 k-points) to 17 s (36 k-points, bands at 21 k-points) on 4 vCPUs (AMD EPYC), summing to 2.3 min.", "HSE06 single point with band energies (10 atoms, 50 k-points, bands at 2 k-points): 26 s on 16 vCPUs (AMD EPYC).", "HSE06 single point with band energies (10 atoms, 98 k-points, bands at 6 k-points): 39 s on 16 vCPUs (AMD EPYC).", "r²SCAN+rVV10+SOC single point with band energies, 2 runs (10 atoms, 25 k-points, cell with vacuum): 10 s (bands at 10 k-points) and 10 s (with a search for the band edges over many further k-points) on 16 vCPUs (AMD EPYC).", "Together these used 55 vCPU-minutes."]}}